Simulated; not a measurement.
{"formula": "InVSe2", "space_group": "Cm", "property": "Bader charges", "method": {"name": "r²SCAN+rVV10, with Bader's analysis of the density", "program": "our DFT code", "known_error": "In our tests on over 100 crystals, our DFT code's and VASP's mean charges of an element differed by 0.01 e in the median, and by about 0.3 e at most, in perchlorates, where our DFT code's match a calculation with all the electrons."}, "notes": ["Sites are numbered by element in the order of the structure's list, and are given only where an element's atoms differ by 0.05 e or more.", "A Bader charge is not an oxidation state: in a salt it's usually smaller, and in an alloy it also counts how the atoms share the space.", "Our own script averages the atoms' charges, and gives any maximum of the density on a bond between two like atoms of a non-metal or metalloid to those atoms.", "The remaining notes are on the crystal's structure and ground state.", "r²SCAN+rVV10 can choose the wrong magnetic order, or give one to a crystal that really has none."], "caution": "The crystal's structure or ground state is in some doubt; see the notes after the results.", "structure": {"cell": {"a": 16.421, "b": 3.719, "c": 6.177, "beta": 95.69}, "sites": [["In", "2a", 0, 0, 0], ["In", "2a", 0.4235, 0, 0.5659], ["V", "2a", 0.2086, 0, 0.1342], ["V", "2a", 0.7046, 0, 0.5551], ["Se", "2a", 0.1072, 0, 0.4066], ["Se", "2a", 0.2811, 0, 0.7769], ["Se", "2a", 0.6264, 0, 0.9084], ["Se", "2a", 0.8055, 0, 0.2813]], "relaxed_in": "r²SCAN+rVV10", "starting_structure": "a calculated one from the Alexandria database"}, "values": {"mean_charges_e": {"In": 0.57, "V": 1.35, "Se": -0.96}, "charges_of_unlike_sites_e": {"Se1": -0.96, "Se2": -0.92, "Se3": -0.96, "Se4": -0.99}, "mean_basin_volumes_Å3": {"In": 28.4, "V": 10.6, "Se": 27.4}}, "ground_state": {"method": "r²SCAN+rVV10", "program": "our DFT code", "energy_above_hull_meV_per_atom": 126, "magnetic_order": "ferromagnetic", "kind_of_order_is_decided_in_this_method": false}, "notes_on_the_results": {"notes": ["The remaining notes are on the crystal's structure and ground state.", "The crystal's relaxation began in space group R3m with 4 atoms in the primitive cell, and didn't keep that symmetry.", "The magnetic order is undecided, since an order that lay near or below parallel spins in rougher runs has no final run on this structure.", "Calculated moments can open a gap as narrow as this crystal's in one that is really a metal, as r²SCAN's do in TaSe₂, though a real gap may also be wider."]}, "run_times": {"this_property": ["Our DFT code, r²SCAN+rVV10 single point with Bader charges (16 atoms, 784 k-points, spin-polarised): 10 min on 16 vCPUs (Intel Xeon)."]}}